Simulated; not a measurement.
{"formula": "La3Tl", "space_group": "Pm-3m", "property": "plasma frequency and Fermi velocity", "method": {"name": "r²SCAN", "program": "The DFT code and BoltzTraP2 26.3.1", "known_error": "In our tests on 28 metals, its plasma frequencies missed the measured ones by 13% in the median and were mostly too high, most of all in the magnets Fe and FeSn, at 1.7 and 2.6 times the measured."}, "notes": ["BoltzTraP2 interpolated the bands from 168 irreducible k-points. The sums over the Fermi surface are at 300 K, without spin–orbit coupling. The plasma frequency is Drude's, unscreened. All electrons are taken to have one mean free path λ, which isn't calculated. Correlations that make electrons heavier are left out.", "These are the figures of the magnetic order that is given, and can change much with that order."], "caution": "The crystal's structure or ground state is in some doubt; see the notes after the results.", "structure": {"cell": {"a": 5.077}, "sites": [["La", "3c", 0, 0.5, 0.5], ["Tl", "1a", 0, 0, 0]], "relaxed_in": "r²SCAN", "starting_structure": "a measured one from the Crystallography Open Database"}, "values": {"plasma_frequency_eV": 3.34, "rms_fermi_velocity_1e5_m_per_s": 3.64, "resistivity_times_mean_free_path_1e-16_ohm_m2": 17.1, "spin_polarisation_of_current_percent": 10}, "ground_state": {"method": "r²SCAN", "program": "dft", "energy_above_hull_meV_per_atom": 3, "magnetic_order": "ferromagnetic", "kind_of_order_is_decided_in_this_method": false}, "notes_on_the_results": {"notes": ["The mean plasma frequency is 2.47 eV for the majority spin and 2.24 eV for the minority spin, which add in squares. In these sums the two spins have 0.62 and 0.43 states per eV and atom, with root-mean-square velocities of 3.52 and 3.81 × 10⁵ m/s. With one relaxation time, the current's spin polarisation is 10%, in favour of the majority spin.", "The remaining notes are on the crystal's structure and ground state.", "The magnetic order is undecided, since the lowest states are too close to rank with confidence. DFT often gives a metal weak moments that the real one lacks, so this one's may not be real."]}, "run_times": {"this_property": ["r²SCAN single point with band energies, 2 runs (4 atoms, 2,048 k-points, spin-polarised): 29 s (bands at 35 k-points) and 32 s (bands at 70 k-points) on 4 vCPUs (AMD EPYC).", "r²SCAN single point with band energies, 3 runs (4 atoms, 2,048 k-points, spin-polarised): from 13 s (bands at 168 k-points) to 23 s (bands at 320 k-points) on 16 vCPUs (AMD EPYC), summing to 53 s.", "BoltzTraP2, band interpolation and Boltzmann transport, 3 runs (4 atoms, 10 bands): from 6 s (35 irreducible k-points) to 7 s (168 irreducible k-points) on 4 vCPUs (AMD EPYC), summing to 20 s.", "Together these used 20 vCPU-minutes."]}}